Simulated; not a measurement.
{"step": "SiBr2N(CH3)2* → N(CH3)2* + SiBr2*", "face": "C54-TiSi₂(111)", "about": "Part of a network of reactions for the thermal atomic layer deposition of TiSi2 on itself. The slab was cut from the crystal at rev-vdW-DF2's lattice (a = 4.805, b = 8.267, c = 8.541 Å), and is 6.9 Å thick, with its lowest 42% of atoms held and Si outermost. In rev-vdW-DF2 it had the lowest surface energy of 26 endings of 9 low-index faces that aren't polar, each in its smallest cell, at chemical potentials midway between those of the film's equilibria with its two neighbouring solids. In rev-vdW-DF2's tests of this slab with Cl, CO and an adatom, a finer k-mesh than the energies' moved an energy of adsorption by up to 0.01 eV (1.1%), a wider cell (where the site was the same) by 0.006 eV (0.5%), and more held layers by 0.04 eV (3.5%), where the percentages are of those energies' mean size. The film is taken to be this form of the crystal, though it may grow in another, or be amorphous.", "method": "Plane-wave PAW DFT in our DFT code. rev-vdW-DF2 made the structures and vibrations, from starts that learned potentials proposed, and r²SCAN+rVV10, optB88-vdW and RPBE are single points on those structures. optB88-vdW is close kin to rev-vdW-DF2, so their agreement shows little, and RPBE has no dispersion, so it binds large fragments too weakly. A star marks what is adsorbed. Each fragment is alone in its cell on a clean face, where a film that grows is crowded and rough. Energies are electronic, with no zero-point energy unless they say so. The slab is Ti24Si48, with its lowest 30 atoms held, in a cell of 1.36 nm² by 25 Å, with a dipole correction. Its k-mesh is 2×2 shifted for structures and 3×3 for energies, which are extrapolated from a Gaussian smearing of 0.2 eV. Each energy had a search for lower electronic states. rev-vdW-DF2's also tested for a magnet, and the other methods have spin only where it found one. Wavenumbers are with the slab held still, so by the reduced mass the stretch of a bond to one of its atoms is too low, by up to about half where that atom is much the lighter. Reactants and products are each at their lowest found, and apart, from runs that aren't among those timed here. Atoms count as bonded within 1.22 times the sum of their covalent radii plus 0.1 Å, and hollows of different stacking aren't told apart.", "search": "The learned potential PET-MAD began 18 scans and 40 guesses with the bonds half made, and refined the lowest, which it also tried at 24 other places. Another learned potential climbed from 32 copies of the lowest tops. DFT tried 3 of the lowest paths, and a lower one may exist. Moves between sites and conformers are taken to be faster than the step. One calculator jumped between all these structures, which is the likely cause of any warning on its trajectory's energy.", "known_errors": ["Against 15 barriers of small molecules on Ru, Rh, Ir and NiAl, derived from measurements (three are those of functionals that match molecular beams, one of them RPBE), the mean absolute error was 0.41 eV (46% of the mean size) in rev-vdW-DF2, 0.50 (55%) in r²SCAN+rVV10, 0.35 (39%) in optB88-vdW and 0.16 (18%) in RPBE. On average rev-vdW-DF2 put the 7 from the gas 0.56 eV (77%) too low, the 5 splittings on the surface 0.29 eV (31%) too low and the 3 recombinations 0.28 eV (22%) too high. In rev-vdW-DF2, 29 differences between them of over 0.2 eV (0.87 on average) were 58% off, and 86% had the right sign. So rev-vdW-DF2 missed our pass mark (0.2 eV and 25%, with differences under 50% off and 85% right in sign). RPBE met it. Trends between faces are barely tested. No measured case had a halogen, a precursor or a large ligand, or was on Mo or a silicide.", "A random 162 steps were searched again on PET-MAD alone, about three times as hard and from another seed. In rev-vdW-DF2 its top was over 0.1 eV lower (about 14% of a typical barrier) in 24, and that much higher in 11. Only 10 of the lower ones were converged saddles that lead to the products, and those were at most 0.5 eV lower.", "As a test of the program alone, VASP made r²SCAN+rVV10 single points on the same structures for 1099 steps of smaller fragments without spin. Its barriers differed from our DFT code's by a mean 0.004 eV (0.6% of their mean size), and by at most 0.03."], "outcome": "The top is a saddle that was converged on DFT's forces, with a negative curvature along its mode. DFT relaxations from its two sides gave the structures before and after it. Those could stop at 0.05 eV/Å, so either may be a shelf and no true minimum.", "top_above_the_reactants_eV": {"rev-vdW-DF2": 0.66, "r²SCAN+rVV10": 0.71, "optB88-vdW": 0.64, "RPBE": 0.52, "range": "0.19 eV, 30% of their mean size (0.07 eV without RPBE)"}, "reaction_energy_eV": {"rev-vdW-DF2": 0.32, "r²SCAN+rVV10": 0.33, "optB88-vdW": 0.37, "RPBE": 0.32, "range": "0.05 eV, 15% of their mean size (0.05 eV without RPBE)", "signs": "agree"}, "rates": {"about": "By transition-state theory, at kT/h over the highest in free energy of the top and the two sides, with no tunnelling, diffusion or count of equivalent paths. Where two fragments meet, a constant is per site, and is to be multiplied by both coverages. The adsorbate's atoms vibrate harmonically on a rigid slab, with imaginary modes and those under 50 cm⁻¹ raised to that, which understates the entropy of what is loosely bound.", "°C": [200, 300, 400], "forward": {"rev-vdW-DF2_zero_point_change_to_the_top_eV": -0.06, "rev-vdW-DF2_prefactor_over_the_top_at_300_°C_per_s": "3.1e+13", "log10_rate_constant_per_s": {"rev-vdW-DF2": [7.0, 8.2, 9.0], "r²SCAN+rVV10": [6.5, 7.7, 8.6], "optB88-vdW": [7.2, 8.4, 9.2], "RPBE": [8.5, 9.4, 10.1], "range": [2.0, 1.7, 1.5], "range_without_RPBE": [0.7, 0.7, 0.6]}}, "backward": {"rev-vdW-DF2_zero_point_change_to_the_top_eV": -0.03, "rev-vdW-DF2_prefactor_over_the_top_at_300_°C_per_s": "1.4e+13", "log10_rate_constant_per_s": {"rev-vdW-DF2": [9.8, 10.4, 10.8], "r²SCAN+rVV10": [9.4, 10.1, 10.6], "optB88-vdW": [10.5, 11.0, 11.3], "RPBE": [11.2, 11.6, 11.9], "range": [1.8, 1.5, 1.3], "range_without_RPBE": [1.1, 0.9, 0.7]}}}, "in_rev-vdW-DF2": {"apart": {"SiBr2N(CH3)2*": "N to 1 Si; Si to 1 Si and 1 Ti", "SiBr2*": "Si to 2 Si and 1 Ti", "N(CH3)2*": "N to 1 Si and 1 Ti"}, "along_the_path": {"before": {"eV_against_the_top_on_the_structures_mesh": -0.65, "parting_N5–Si10_Å": 1.93, "bonded": "N to 1 Si; Si to 1 Si and 1 Ti"}, "top": {"eV_against_the_top_on_the_structures_mesh": 0.0, "parting_N5–Si10_Å": 2.98, "bonded": "N to 1 Si; Si to 1 Si and 1 Ti"}, "after": {"eV_against_the_top_on_the_structures_mesh": -0.32, "parting_N5–Si10_Å": 4.14, "bonded": "N to 1 Si and 1 Ti; Si to 1 Si and 1 Ti"}}, "at_the_top": {"bonds_to_the_slab_Å": {"N5–Si(s)": [1.77], "Si10–Ti(s)": [2.46], "Si10–Si(s)": [2.57]}, "own_bonds_Å": {"C1–N5": 1.46, "N5–C6": 1.46, "Si10–Br11": 2.27, "Si10–Br12": 2.27}, "bader_charge_e": -0.9, "bader_charges_e": {"C1": 0.33, "N5": -1.4, "C6": 0.33, "Si10": 1.04, "Br11": -0.63, "Br12": -0.63}, "work_function_eV": {"clean": 4.68, "with_it": 4.59}, "d_band_centre_of_the_bonded_atoms_when_clean_eV": 1.13, "largest_move_of_a_slab_atom_Å": 0.23, "wavenumbers_cm-1": "132i 24 34 44 72 79 82 114 127 146 181 213 244 258 281 378 417 509 921 1039 1064 1110 1140 1232 1390 1410 1414 1425 1433 1452 2880 2881 2943 2950 2996 3009", "structure_Å": "C1 0.00 0.00 2.66; H2 -0.28 -0.36 3.66; H3 0.70 0.85 2.77; H4 -0.91 0.36 2.16; N5 0.60 -1.09 1.89; C6 1.82 -1.62 2.49; H7 2.60 -0.84 2.59; H8 2.23 -2.43 1.87; H9 1.60 -2.03 3.49; Si10 -1.12 -3.48 1.44; Br11 -2.61 -2.44 2.81; Br12 -0.05 -4.88 2.87; Si(s) 0.32 -1.23 0.14; Ti(s) -0.94 -3.24 -1.00; Si(s) -2.61 -5.02 0.01"}}, "run_times": ["a search for a fragment's poses with the learned potential PET-MAD (84 atoms): 546 s on 16 vCPUs (Intel Xeon).", "a search for a step's saddles with the learned potential PET-MAD (84 atoms): 582 s on 16 vCPUs (Intel Xeon).", "rev-vdW-DF2 search for a saddle and its ends in our DFT code, with the learned potential PET-MAD choosing the steps (84 atoms): 686 s on 16 vCPUs (AMD EPYC).", "rev-vdW-DF2 relaxation of a slab in our DFT code (72 atoms): 25 s on 16 vCPUs (AMD EPYC).", "rev-vdW-DF2 single point on a slab in our DFT code, with a search for lower electronic states, 3 runs (72 to 84 atoms): 14 to 272 s each on 16 vCPUs (AMD EPYC, Intel Xeon).", "r²SCAN+rVV10 single point on a slab in our DFT code, with a search for lower electronic states, 2 runs (72 to 84 atoms): 85 to 194 s each on 16 vCPUs (AMD EPYC, Intel Xeon).", "optB88-vdW single point on a slab in our DFT code, with a search for lower electronic states, 2 runs (72 to 84 atoms): 27 to 33 s each on 16 vCPUs (AMD EPYC).", "RPBE single point on a slab in our DFT code, with a search for lower electronic states, 2 runs (72 to 84 atoms): 19 to 94 s each on 16 vCPUs (AMD EPYC, Intel Xeon).", "searches for saddles and their ends with a learned potential, and not DFT (84 atoms): 34 s on one shared H100.", "rev-vdW-DF2 force constants of an adsorbate by finite differences in our DFT code, 2 runs (84 atoms): 424 to 493 s each on 16 vCPUs (AMD EPYC)."]}